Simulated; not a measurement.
{"formula": "Ba2GaTiS5", "space_group": "Cmc2_1", "property": "Bader charges", "method": {"name": "r²SCAN+rVV10, with Bader's analysis of the density", "program": "our DFT code", "known_error": "In our tests on over 100 crystals, our DFT code's and VASP's mean charges of an element differed by 0.01 e in the median, and by about 0.3 e at most, in perchlorates, where our DFT code's match a calculation with all the electrons."}, "notes": ["Sites are numbered by element in the order of the structure's list, and are given only where an element's atoms differ by 0.05 e or more.", "A Bader charge is not an oxidation state: in a salt it's usually smaller, and in an alloy it also counts how the atoms share the space.", "Our own script averages the atoms' charges, and gives any maximum of the density on a bond between two like atoms of a non-metal or metalloid to those atoms.", "The remaining notes are on the crystal's structure and ground state.", "Without a U, the gap in r²SCAN+rVV10 of a compound with moments on an open d shell can be several times too narrow.", "r²SCAN+rVV10 can choose the wrong magnetic order, or give one to a crystal that really has none."], "values": {"mean_charges_e": {"Ba": 1.48, "Ga": 1.29, "Ti": 1.7, "S": -1.19}, "charges_of_unlike_sites_e": {"S1": -1.04, "S2": -1.27, "S3": -1.22, "S4": -1.25, "S5": -1.17}, "mean_basin_volumes_Å3": {"Ba": 25.3, "Ga": 12.6, "Ti": 10.7, "S": 28.9}}, "structure": {"cell": {"a": 3.944, "b": 17.7, "c": 12.508}, "sites": [["Ba", "4a", 0, 0.1211, 0], ["Ba", "4a", 0, 0.1352, 0.3802], ["Ga", "4a", 0, 0.4374, 0.2514], ["Ti", "4a", 0, 0.2118, 0.6675], ["S", "4a", 0, 0.0555, 0.6495], ["S", "4a", 0, 0.294, 0.0446], ["S", "4a", 0, 0.3122, 0.3061], ["S", "4a", 0, 0.343, 0.6859], ["S", "4a", 0, 0.5005, 0.4048]], "relaxed_in": "r²SCAN+rVV10", "starting_structure": "a calculated one from the Alexandria database"}, "ground_state": {"method": "r²SCAN+rVV10", "program": "our DFT code", "energy_above_hull_meV_per_atom": 46, "magnetic_order": "antiferromagnetic"}, "run_times": {"this_property": ["Our DFT code, r²SCAN+rVV10 single point with Bader charges (18 atoms, 120 k-points, spin-polarised): 99 s on 16 vCPUs (AMD EPYC)."]}}